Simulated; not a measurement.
{"material": "amorphous Si₀.₆Ho₀.₄O₁.₈ on Si", "family": "amorphous insulators on silicon, germanium and other cubic channels", "design": {"channel": "Si", "host": "Si", "guest": "Ho", "share": 0.4, "nitrogen": 0}, "what": "one cell of amorphous Si₀.₆Ho₀.₄O₁.₈", "formula": "Ho16O72Si24", "method": "Quenched from the melt with the learned potential PET-MAD, which also gave the vibrations, and relaxed with its cell in r²SCAN (our DFT code). The gap with vibrations is from one snapshot, so its difference from the gap at rest is noisy. A gap is at Γ. It passes over one filled level for every 20 anions, and up to as many empty ones that are spread over fewer than ten atoms. The optical permittivity is from r²SCAN in VASP.", "check_against_measurements": {"summary": "This method failed its check, against internal photoemission from one group on 12 channels and photoemission from seven groups on silicon. Between channels, a change in the insulator's conduction edge over the channel's valence edge was 0.68 eV off (root mean square), where 0.5 was allowed and predicting no change gives 0.70. A change of insulator was 0.69 eV off for electrons, against 0.64, and 0.87 for holes, against 0.92. Without silica, both were about twice as far off as predicting no change. Against internal photoemission, the conduction edges of insulators other than silica lay 0.5 eV too low on silicon, on average, and 0.5 eV too high on germanium. Barriers for holes were 0.7 eV too high on average, and Al₂O₃'s and HfO₂'s on silicon 0.9 to 2.3 eV too high. Nine of the alloy channels weren't compared, SiGe among them. The channel's gap, which the barrier for electrons subtracts, is unchecked, as are the density, the permittivity and the bonds.", "properties": {}}, "known_limit": "Where our DFT code holds a lanthanide's 4f shell in the core, it uses pslibrary's PAW files with an added f projector. That projector was set by agreement with VASP, so a repeat in VASP isn't wholly independent.", "caveats": ["The learned potential treated Ho as Y. DFT has Ho with its 4f shell in the core, so the edges leave out any 4f levels.", "By our own rule, a cell is partly crystallised if its cations' strongest Bragg peak is over half a perfect crystal's. Glassy ones have 0.15 to 0.4 of it, and some lie between.", "The hybrid's gaps of these glasses can miss those of real films by about 2 eV either way. Silica's is 9.9 eV against a measured 8.9 (Afanas'ev and Stesmans, 2000)."], "quench_ps": 14.1, "partly_crystallised": false, "density_g_cm3": 4.796, "optical_permittivity_zz": 2.74, "gap_ev": {"r2scan": 4.782, "hse06": 5.883, "dielectric_dependent_pbe0": 7.758, "dielectric_dependent_pbe0_with_vibrations": 7.557}, "cations": {"Ho": {"anions_around": 6.75, "median_bond_angstrom": 2.302}, "Si": {"anions_around": 4.0, "median_bond_angstrom": 1.626}}, "largest_force_left_ev_angstrom": 0.031, "structure_from_learned_potential": {"lattice_angstrom": [[11.696, 0.0, 0.0], [0.0, 11.696, 0.0], [0.0, 0.0, 11.696]], "sites_fractional": [["Ho", 0.9732, 0.6089, 0.8695], ["O", 0.0265, 0.7825, 0.9258], ["Si", 0.2247, 0.7192, 0.1545], ["O", 0.8977, 0.735, 0.5482], ["Si", 0.713, 0.5474, 0.4452], ["Ho", 0.6167, 0.7349, 0.3084], ["Ho", 0.3022, 0.2405, 0.2429], ["O", 0.6723, 0.3468, 0.7798], ["O", 0.9882, 0.1266, 0.6665], ["O", 0.2414, 0.4812, 0.7236], ["O", 0.9516, 0.1049, 0.4365], ["Si", 0.434, 0.9183, 0.4851], ["Si", 0.0758, 0.2024, 0.7447], ["O", 0.0863, 0.9116, 0.7454], ["O", 0.6745, 0.8249, 0.9254], ["O", 0.8792, 0.9529, 0.5743], ["O", 0.477, 0.5992, 0.3078], ["Si", 0.6875, 0.218, 0.8211], ["O", 0.1053, 0.986, 0.5248], ["Ho", 0.4645, 0.4752, 0.4715], ["O", 0.6502, 0.4307, 0.4002], ["O", 0.1585, 0.2107, 0.1111], ["Ho", 0.2295, 0.8413, 0.6565], ["Si", 0.7481, 0.769, 0.0332], ["O", 0.5284, 0.4109, 0.9245], ["O", 0.4101, 0.1487, 0.8067], ["O", 0.2824, 0.3437, 0.8835], ["O", 0.8543, 0.4424, 0.925], ["O", 0.2518, 0.722, 0.0198], ["O", 0.1863, 0.6685, 0.6172], ["Si", 0.0217, 0.2018, 0.1368], ["Si", 0.2427, 0.476, 0.867], ["O", 0.414, 0.2711, 0.0803], ["O", 0.1585, 0.2698, 0.6556], ["O", 0.9807, 0.324, 0.4804], ["Si", 0.9876, 0.8815, 0.8342], ["Ho", 0.83, 0.0154, 0.2957], ["O", 0.1816, 0.9788, 0.066], ["Si", 0.253, 0.9654, 0.1826], ["O", 0.605, 0.6239, 0.4953], ["O", 0.0187, 0.2515, 0.2682], ["O", 0.9458, 0.0826, 0.1343], ["Si", 0.8364, 0.8324, 0.6306], ["Ho", 0.7784, 0.0504, 0.0146], ["O", 0.7735, 0.6265, 0.3479], ["O", 0.8246, 0.6662, 0.9784], ["Ho", 0.5423, 0.0097, 0.2363], ["Si", 0.5689, 0.443, 0.7931], ["Si", 0.3871, 0.5308, 0.2303], ["Si", 0.4325, 0.1751, 0.4474], ["O", 0.4817, 0.866, 0.3679], ["Ho", 0.6586, 0.2866, 0.2703], ["O", 0.1284, 0.7964, 0.4138], ["O", 0.6979, 0.1125, 0.1767], ["Si", 0.339, 0.706, 0.9153], ["Si", 0.9421, 0.2383, 0.3859], ["Ho", 0.0116, 0.8904, 0.0904], ["O", 0.7028, 0.8176, 0.6305], ["Si", 0.984, 0.042, 0.5585], ["O", 0.9426, 0.8776, 0.2735], ["O", 0.4543, 0.2803, 0.5332], ["O", 0.27, 0.603, 0.2143], ["O", 0.7955, 0.5274, 0.5551], ["O", 0.467, 0.7521, 0.9528], ["O", 0.3447, 0.5679, 0.8941], ["O", 0.3553, 0.0586, 0.1821], ["O", 0.8119, 0.2286, 0.3437], ["O", 0.2942, 0.9247, 0.478], ["O", 0.4101, 0.613, 0.6054], ["O", 0.8117, 0.2131, 0.8856], ["O", 0.5479, 0.9402, 0.0663], ["O", 0.9976, 0.3027, 0.8085], ["O", 0.6857, 0.9084, 0.305], ["O", 0.8877, 0.8118, 0.7587], ["Si", 0.2811, 0.5724, 0.6189], ["O", 0.4346, 0.4996, 0.1027], ["O", 0.6109, 0.15, 0.9237], ["Si", 0.9154, 0.5973, 0.5675], ["Si", 0.1697, 0.9248, 0.4151], ["O", 0.121, 0.513, 0.9153], ["O", 0.9712, 0.5547, 0.6866], ["O", 0.1503, 0.137, 0.8374], ["O", 0.2701, 0.4719, 0.5197], ["O", 0.3687, 0.4107, 0.2988], ["O", 0.514, 0.951, 0.8432], ["O", 0.6226, 0.3837, 0.1119], ["O", 0.6329, 0.1271, 0.7275], ["O", 0.3005, 0.176, 0.4113], ["O", 0.8123, 0.878, 0.0871], ["O", 0.1697, 0.994, 0.2945], ["Ho", 0.2721, 0.1637, 0.965], ["Si", 0.5437, 0.8667, 0.9526], ["O", 0.9303, 0.9802, 0.914], ["O", 0.6239, 0.5689, 0.8085], ["O", 0.5063, 0.1911, 0.3254], ["O", 0.3111, 0.774, 0.8023], ["Ho", 0.9857, 0.7152, 0.34], ["O", 0.6641, 0.6938, 0.1159], ["Ho", 0.3418, 0.2952, 0.6939], ["Ho", 0.6938, 0.5316, 0.9942], ["Si", 0.9105, 0.317, 0.9148], ["Ho", 0.0892, 0.4302, 0.5738], ["O", 0.2926, 0.8327, 0.204], ["O", 0.0014, 0.5639, 0.4648], ["O", 0.9574, 0.2805, 0.0398], ["O", 0.0882, 0.7277, 0.1734], ["Ho", 0.5589, 0.7133, 0.6633], ["O", 0.4769, 0.0521, 0.496], ["O", 0.4776, 0.4228, 0.6969], ["Si", 0.5308, 0.0853, 0.8193], ["Si", 0.4917, 0.3814, 0.0561], ["O", 0.4478, 0.8523, 0.6044]]}, "structure_after_r2scan": {"lattice_angstrom": [[11.645, -0.12, 0.489], [-0.12, 11.52, 0.078], [0.489, 0.078, 11.548]], "sites_fractional": [["Ho", 0.9808, 0.6144, 0.8624], ["O", 0.0268, 0.7851, 0.9353], ["Si", 0.2272, 0.7224, 0.1377], ["O", 0.8891, 0.7314, 0.5537], ["Si", 0.7087, 0.5525, 0.4392], ["Ho", 0.6153, 0.7388, 0.3048], ["Ho", 0.2927, 0.2456, 0.2389], ["O", 0.6859, 0.347, 0.7633], ["O", 0.9929, 0.1205, 0.6708], ["O", 0.2542, 0.4766, 0.7312], ["O", 0.948, 0.1041, 0.4389], ["Si", 0.4274, 0.9172, 0.4738], ["Si", 0.0825, 0.1976, 0.7426], ["O", 0.1175, 0.9158, 0.7626], ["O", 0.6924, 0.8396, 0.9302], ["O", 0.8628, 0.9552, 0.5903], ["O", 0.4682, 0.6071, 0.3021], ["Si", 0.6954, 0.2195, 0.8172], ["O", 0.0859, 0.966, 0.5252], ["Ho", 0.452, 0.4847, 0.4602], ["O", 0.6433, 0.4391, 0.3887], ["O", 0.1524, 0.2171, 0.1158], ["Ho", 0.2559, 0.834, 0.6756], ["Si", 0.7555, 0.77, 0.0344], ["O", 0.5285, 0.3952, 0.91], ["O", 0.4148, 0.1461, 0.8066], ["O", 0.2771, 0.3394, 0.8924], ["O", 0.8539, 0.4455, 0.9223], ["O", 0.2537, 0.739, 0.9978], ["O", 0.1728, 0.6695, 0.6628], ["Si", 0.0129, 0.2084, 0.1377], ["Si", 0.2428, 0.4735, 0.8768], ["O", 0.4066, 0.2706, 0.0761], ["O", 0.1711, 0.2655, 0.6477], ["O", 0.9628, 0.3211, 0.4921], ["Si", 0.0004, 0.8851, 0.8399], ["Ho", 0.8253, 0.0165, 0.3038], ["O", 0.1878, 0.9865, 0.0685], ["Si", 0.258, 0.9657, 0.1821], ["O", 0.5986, 0.633, 0.4861], ["O", 0.9931, 0.2652, 0.2674], ["O", 0.9447, 0.0825, 0.1393], ["Si", 0.8344, 0.8267, 0.6481], ["Ho", 0.7737, 0.0434, 0.0161], ["O", 0.7808, 0.6334, 0.3413], ["O", 0.8264, 0.6656, 0.972], ["Ho", 0.5394, 0.0194, 0.2439], ["Si", 0.5797, 0.4412, 0.7801], ["Si", 0.3908, 0.5354, 0.2183], ["Si", 0.4202, 0.184, 0.4359], ["O", 0.466, 0.8607, 0.3522], ["Ho", 0.6655, 0.2905, 0.2642], ["O", 0.1328, 0.7753, 0.4087], ["O", 0.704, 0.1157, 0.1803], ["Si", 0.3631, 0.6987, 0.916], ["Si", 0.9233, 0.2394, 0.3957], ["Ho", 0.013, 0.8956, 0.0969], ["O", 0.7012, 0.8024, 0.6729], ["Si", 0.9746, 0.0393, 0.5607], ["O", 0.9411, 0.8777, 0.283], ["O", 0.4393, 0.2853, 0.5267], ["O", 0.2778, 0.6021, 0.1829], ["O", 0.7789, 0.5257, 0.5519], ["O", 0.4811, 0.7472, 0.9705], ["O", 0.3497, 0.5586, 0.9097], ["O", 0.3593, 0.0631, 0.1794], ["O", 0.7916, 0.2205, 0.3676], ["O", 0.2856, 0.9146, 0.4911], ["O", 0.3927, 0.6245, 0.5863], ["O", 0.8135, 0.214, 0.8844], ["O", 0.5642, 0.9441, 0.0755], ["O", 0.004, 0.3076, 0.7986], ["O", 0.676, 0.9153, 0.3179], ["O", 0.9115, 0.8107, 0.7596], ["Si", 0.266, 0.5746, 0.6232], ["O", 0.4652, 0.5004, 0.0971], ["O", 0.6078, 0.1545, 0.9247], ["Si", 0.9022, 0.5903, 0.5696], ["Si", 0.1659, 0.9069, 0.422], ["O", 0.1183, 0.516, 0.921], ["O", 0.9503, 0.5442, 0.6888], ["O", 0.1514, 0.1397, 0.84], ["O", 0.2461, 0.4849, 0.5188], ["O", 0.3576, 0.4167, 0.2921], ["O", 0.5166, 0.95, 0.8561], ["O", 0.6313, 0.3671, 0.0933], ["O", 0.6456, 0.1236, 0.7266], ["O", 0.2891, 0.1772, 0.4075], ["O", 0.8171, 0.8743, 0.0978], ["O", 0.175, 0.9841, 0.3023], ["Ho", 0.2679, 0.1576, 0.9674], ["Si", 0.5561, 0.8679, 0.9624], ["O", 0.9352, 0.9854, 0.9155], ["O", 0.6268, 0.5706, 0.8052], ["O", 0.5, 0.2102, 0.3113], ["O", 0.3742, 0.7523, 0.7873], ["Ho", 0.9831, 0.7093, 0.3392], ["O", 0.6611, 0.6926, 0.1158], ["Ho", 0.3462, 0.2975, 0.7031], ["Ho", 0.6874, 0.5352, 0.9848], ["Si", 0.911, 0.3202, 0.9114], ["Ho", 0.073, 0.4199, 0.5836], ["O", 0.2988, 0.8318, 0.188], ["O", 0.9969, 0.5574, 0.4668], ["O", 0.9551, 0.2822, 0.0355], ["O", 0.0903, 0.7289, 0.1687], ["Ho", 0.5433, 0.7105, 0.6648], ["O", 0.4695, 0.0548, 0.4648], ["O", 0.4906, 0.4314, 0.6845], ["Si", 0.5354, 0.0856, 0.8228], ["Si", 0.5002, 0.3711, 0.0478], ["O", 0.4571, 0.8619, 0.5944]]}, "run_times": ["r²SCAN and HSE06 on the channel's crystal in our DFT code (8 atoms): 26 s on 16 vCPUs (Intel Xeon).", "melt, quench and vibrations of the glass with PET-MAD, 6 runs (112 atoms): 2,403 to 2,603 s each on 4 vCPUs (AMD EPYC).", "r²SCAN relaxation of the glass in our DFT code, 6 runs (112 atoms): 119 to 552 s each on 16 vCPUs (AMD EPYC, Intel Xeon).", "levels of the glass in our DFT code, once with HSE06 and twice with dielectric-dependent PBE0, 6 runs (112 atoms): 223 to 451 s each on 16 vCPUs (AMD EPYC, Intel Xeon).", "melt and quench of the insulator on the channel with PET-MAD, 10 runs (230 atoms): 1,124 to 1,231 s each on 16 vCPUs (AMD EPYC).", "r²SCAN relaxation of the stack in our DFT code, 10 runs (230 atoms): 161 to 408 s each on 16 vCPUs (AMD EPYC, Intel Xeon)."]}